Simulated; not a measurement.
{"series": "decomposition of an adsorbed fragment, as the site changes (reaction: GeH₂* → GeH* + H*; crystal: Ge; face: (001)-2×1; cover of the other sites: none)", "what_changes": "the site", "about": "These values are gathered from the members' own records, and the series may have further members that aren't given here. A pair of members is compared in the methods that have both. The methods disagree on it if two put it in opposite orders, each by more than any stated margin, and it's otherwise too close to tell if one is within that margin. Signs are counted likewise. A percentage is null where the mean size is within the margin. Agreement between methods doesn't show that they're right.", "quantities": [{"quantity": "the reaction energy, in eV", "methods_and_checks": ["Plane-wave PAW DFT on slabs in the DFT code, with no zero-point terms. A learned potential proposed the structures, r²SCAN+rVV10 converged them, and any other method is a single point on those. This sort of step missed our check against measurements. Against a barrier that we estimated from the measured lifetime of SiH₃ on Si(001) and an assumed prefactor, with zero-point terms added and the lowest of our mechanisms, r²SCAN+rVV10 was 0.34 eV too low (36% of its size). On the same structures the error was 0.34 eV (37%) in HSE06-D3(BJ), 0.53 eV (56%) in rev-vdW-DF2, 0.40 eV (43%) in RPBE. RPBE has no dispersion term, so can put a state that dispersion binds, as it does a large adsorbed molecule, far too high. The methods' agreement is therefore also counted without it."], "members": [{"member": "bridging neighbouring atoms of two dimers in one row (Ge and Ge)", "note": "Its own record lists a doubt.", "r²SCAN+rVV10": -0.6, "HSE06-D3(BJ)": -0.56, "rev-vdW-DF2": -0.52, "RPBE": -0.42}, {"member": "bridging the two atoms of one dimer (Ge and Ge)", "r²SCAN+rVV10": -0.12, "HSE06-D3(BJ)": -0.07, "rev-vdW-DF2": -0.23, "RPBE": -0.13}], "agreement": {"margin": 0.03, "all methods but RPBE": {"on_each_member's_sign": {"agree": 2, "disagree": 0}, "on_each_pair's_order": {"agree": 1, "disagree": 0}}, "all methods": {"on_each_member's_sign": {"agree": 2, "disagree": 0}, "on_each_pair's_order": {"agree": 1, "disagree": 0}}, "HSE06-D3(BJ) against r²SCAN+rVV10": {"on_each_member's_sign": {"agree": 2, "disagree": 0}, "on_each_pair's_order": {"agree": 1, "disagree": 0}, "mean_difference": 0.045, "mean_absolute_difference_as_percent_of_the_mean_size": 12.5, "mean_absolute_difference_in_changes_between_members_as_percent_of_their_mean_size": 2.1}, "rev-vdW-DF2 against r²SCAN+rVV10": {"on_each_member's_sign": {"agree": 2, "disagree": 0}, "on_each_pair's_order": {"agree": 1, "disagree": 0}, "mean_difference": -0.015, "mean_absolute_difference_as_percent_of_the_mean_size": 26.4, "mean_absolute_difference_in_changes_between_members_as_percent_of_their_mean_size": 39.6}, "RPBE against r²SCAN+rVV10": {"on_each_member's_sign": {"agree": 2, "disagree": 0}, "on_each_pair's_order": {"agree": 1, "disagree": 0}, "mean_difference": 0.085, "mean_absolute_difference_as_percent_of_the_mean_size": 26.4, "mean_absolute_difference_in_changes_between_members_as_percent_of_their_mean_size": 39.6}}}]}